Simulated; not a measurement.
{"formula": "YAg2ScS4", "space_group": "P2/m", "property": "elastic stiffness", "method": {"name": "r²SCAN, from the stresses under strains of about 1% with the atoms relaxed, at 0 K", "program": "dft", "known_error": "In our tests of r²SCAN on semiconductors and insulators without moments, the bulk modulus was typically 6% from the measured one (167 crystals), and the shear modulus 4%, mostly too high (57)."}, "notes": ["The constants are the independent ones, in Voigt's notation, with x along a and y in the plane of a and b.", "The remaining notes are on the crystal's structure and ground state.", "r²SCAN puts Cu's and Ag's filled d levels too high, so such a compound's gap is typically 0.6 to 1.1 eV too narrow, and can close."], "caution": "Some of these results are doubtful; see the notes after them.", "values": {"bulk_modulus_GPa": null, "shear_modulus_GPa": null, "young_modulus_GPa": null, "poisson_ratio": null, "elastically_stable": false, "elastic_constants_GPa": {"C11": 129, "C12": 52.8, "C13": 48.7, "C22": 144, "C23": 55.7, "C33": 88.3, "C44": -1.8, "C55": 5.6, "C66": 40.3, "C15": 4.9, "C25": 2.8, "C35": 6.9, "C46": -1.0}, "density_g_per_cm3": 4.84}, "structure": {"cell": {"a": 6.747, "b": 3.89, "c": 6.716, "beta": 111.45}, "sites": [["Ag", "1a", 0, 0, 0], ["Ag", "1e", 0.5, 0.5, 0], ["Y", "1f", 0, 0.5, 0.5], ["Sc", "1g", 0.5, 0, 0.5], ["S", "2m", 0.2641, 0, 0.7333], ["S", "2n", 0.2598, 0.5, 0.269]], "relaxed_in": "r²SCAN", "starting_structure": "a calculated one from the Alexandria database"}, "ground_state": {"method": "r²SCAN", "program": "dft", "energy_above_hull_meV_per_atom": 45, "magnetic_order": "none"}, "notes_on_the_results": {"notes": ["The crystal is mechanically unstable, and has no moduli: the strain ε₄ lowers its energy. That strain's stiffness is so near zero that a small error could reverse this."]}, "run_times": {"this_property": ["r²SCAN relaxation in a fixed cell for the elastic constants, 9 runs (8 atoms, 120 k-points): from 6 s (2 steps) to 10 s (3 steps) on 16 vCPUs (AMD EPYC), summing to 80 s."]}}